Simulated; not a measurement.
{"formula": "LiTa3O8", "space_group": "C2/c", "property": "barrier to an ion's migration", "of": {"ion": "Li", "charge": 1, "mechanism": "interstitial", "path": "the easiest that leads in all three directions"}, "method": {"name": "r²SCAN in a supercell, on paths from nudged elastic bands in the learned potential PET-MAD", "program": "The DFT code, with UPET 0.3.1 and ASE 3.30 for the paths", "known_error": "For insulators' own interstitials we have compared only four barriers with measurements, and plain r²SCAN was 0.2 to 0.4 eV too low for F in three fluorites, and 0.06 for Ag in AgBr; the highest of those barriers is about 1.0 eV."}, "notes": ["The barrier is the least energy, above the lowest form of one isolated interstitial, at which the hops that were found join into one network in three directions. The energy to make the interstitial, its binding to other defects, and zero-point motion are left out.", "The supercell has 48 atoms and repeats every 9.0 Å, with the crystal's lattice held. The interstitial is made by adding Li⁺, against a uniform background charge, so no polaron goes with it.", "The potential's own values and the hops' lengths come from structures that the learned potential PET-MAD relaxed and DFT didn't. The potential was trained on r²SCAN, and has no notion of charge.", "Within one search, any second potential only recalculates the energies, with no atom moved, and its figures aren't given here.", "Fixed settings of the search for hops, unless a run says otherwise: BFGS relaxes the defect's forms to 0.015 eV/Å or for 150 steps, whichever comes first. A band starts with 5 to 9 images between its ends, and has springs of 1 eV/Å² and the improved tangent. FIRE moves it to 0.3 eV/Å or for 25 steps, and then, with its top image climbing and looser limits for the others, to 0.04 eV/Å or for 80 steps. A band that passes a resting place is split there. A top image that hasn't settled is then moved on its own, by BFGS. A hop is given up if its ends relax to other places, if over 0.12 eV/Å is left on its top image, or if an atom jumps over 2.2 Å between images. In a larger cell BFGS relaxes each form and saddle to 0.01 eV/Å or for 110 steps, with a saddle kept from moving along its band. Any band still running 120 minutes into the search is stopped, and so is any relaxation at 180 minutes.", "Fixed settings of DFT's correction of a hop: it takes up to 10 quasi-Newton steps, which start from the potential's force constants and move no atom over 0.2 Å. They end once the next is predicted to change the energy by under 0.02 eV, or 0.06 after the last that is allowed, and that change is added. A saddle whose first forces reach 0.15 eV/Å (rms) is also tested by a step off it, if any step is left.", "The values leave out spin–orbit coupling.", "The remaining notes are on the crystal's structure and ground state.", "In a wide-gap oxide of Ti, V, Nb, Ta, Mo or W, the gap in r²SCAN is typically 0 to 15% below the measured edge of absorption, by our tests."], "caution": "Some of these results are doubtful; see the notes after them.", "structure": {"cell": {"a": 9.429, "b": 11.565, "c": 5.045, "beta": 90.95}, "sites": [["Li", "4e", 0, 0.1571, 0.25], ["Ta", "4e", 0, 0.6692, 0.25], ["Ta", "8f", 0.2406, 0.0868, 0.7463], ["O", "8f", 0.1167, 0.197, 0.6048], ["O", "8f", 0.1166, 0.3219, 0.0754], ["O", "8f", 0.1325, 0.4365, 0.5817], ["O", "8f", 0.1461, 0.0491, 0.0639]], "relaxed_in": "r²SCAN", "starting_structure": "a calculated one from the Materials Project"}, "values": {"barrier_in_all_three_directions_eV": 1.13, "hops_calculated_in_DFT": [{"between": "form A and form A", "length_Å": 2.94, "saddle_above_the_lowest_form_eV": 1.13}, {"between": "form A and form A", "length_Å": 2.99, "saddle_above_the_lowest_form_eV": 1.39}], "energy_above_the_lowest_form_eV": {"form A": 0.0, "form B": 0.07, "form C": 0.26, "form D": 0.26}, "neighbours_of_the_moving_ion": {"at_the_limiting_saddle": "2 O at 1.76 Å, 2 more O at 2.14 Å and 4 Ta at 2.50 to 2.83 Å", "nearest_other_atom_there": "O at 2.54 Å", "nearest_O_there_had_they_not_moved": "1.56 Å"}, "by_the_learned_potential_alone": {"barrier_in_all_three_directions_without_size_correction_eV": null, "energies_along_the_limiting_hop_without_size_correction_eV": [0.0, 0.29, 0.85, 1.16, 0.85, 0.3, 0.01], "limiting_hop_bows_by_Å": 0.0}}, "ground_state": {"method": "r²SCAN", "program": "dft", "energy_above_hull_meV_per_atom": 0, "magnetic_order": "none"}, "notes_on_the_results": {"notes": ["As the potential relaxes it in this supercell, without DFT, the interstitial can rest in several forms. Form A is at (0.28, 0.69, 0.25), with 6 O at 1.94 to 2.21 Å and 5 Ta at 2.74 to 3.19 Å. Form B, which is 0.09 eV higher, is at (0.50, 0.47, 0.25), with 4 O at 1.89 to 2.04 Å, 2 more O at 2.30 Å and 2 Ta at 2.56 Å. Form C, which is 0.25 eV higher, is at (0.50, 0.06, 0.75), with 6 O at 1.93 to 2.04 Å and 5 Ta at 2.60 to 2.87 Å. Form D, which is 0.28 eV higher, is at (0.03, 0.04, 0.37), with 3 O at 1.77 to 1.89 Å, 1 more O at 2.10 Å and 1 Li at 2.18 Å.", "The path also needs 3 other kinds of hop, with lower saddles, which this calculation left to the potential.", "The barrier isn't corrected for the strain between the defect and its periodic copies, which is often worth 0.1 eV. The potential's correction, from a cell of 288 atoms (15.3 Å), wasn't applied, since its energies, on structures that it relaxed and DFT didn't, shift there against each other by up to 0.27 eV, which is more than strain would explain, so the cell's size may matter more than usual.", "On the potential's interstitial and saddle, r²SCAN found forces of 0.13 eV/Å (rms). Relaxing them in r²SCAN moved atoms by up to 0.07 Å. That took 1 step for the interstitial and 1 step for the saddle.", "The easiest path, which crosses the crystal along c, takes 0.49 eV, by a calculation that rests partly on structures which only the potential relaxed.", "The potential's own barrier has no value, since the interstitial's forms shift against each other by 0.25 eV between supercells of 48 and 288 atoms. Taken as they stand, its energies give 1.16 eV in this supercell.", "The search follows a limited number of forms and hops, and can miss a lower path. Of 29 candidate hops, 22 were followed to a saddle, and 8 of those proved to be several hops in a row.", "The remaining notes are on the crystal's structure and ground state.", "Learned potentials relaxed some other structures of this formula and put them higher, and DFT didn't calculate them, so one may still be lower."]}, "run_times": {"this_property": ["The learned potential PET-MAD, relaxations and nudged elastic bands for an interstitial's hops (49 atoms, at least 22 paths, minima and saddles relaxed again with 289 atoms): 49 min on 16 vCPUs (AMD EPYC).", "The learned potential PET-MAD, finite-difference Hessian to precondition DFT's steps, 6 runs (49 atoms): 29 to 48 s each on 4 vCPUs (Intel Xeon), summing to 4.1 min.", "r²SCAN single point, 12 runs (49 atoms, 1 k-point, charged cell): 6 to 12 s each on 4 vCPUs (AMD EPYC), summing to 90 s.", "Together these used 13 vCPU-hours."]}}